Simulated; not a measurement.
{"formula": "Ba2CoNi4Ge4", "space_group": "C2/m", "property": "relaxed structure and formation energy", "method": {"name": "r²SCAN", "program": "dft", "known_error": "On magnetic metals in our tests, it missed measured formation enthalpies by 0.08 eV per atom and volumes by 2% on average. Its competing phases and elements may have used any of our builds. Put on one zero, their energies agreed within 0.13 meV per atom in nine of ten, but about one magnetic run in fifty ended in another state."}, "notes": ["A learned potential took the relaxation's first steps, and DFT finished it. No distortion of lower symmetry was looked for, except any that an order of spins or orbitals brings, so the crystal may be unstable against one.", "The hull is built from a list of measured and predicted phases of these elements, in the same method. Most of those were relaxed by a learned potential and then loosely by DFT, which in a few left the potential's cell as it was.", "In our tests the cohesive energies of 22 transition metals missed by 0.4 eV per atom on average, and a compound carries its elements' errors in proportion.", "The states at the Fermi level are averaged over about 0.1 eV.", "A label such as Ni1 counts that element's sites, in the structure's order.", "Our list of phases has no other structure of this formula, so none was compared.", "r²SCAN puts the magnetic metals Cr, Fe and Co too low in energy beside many of their compounds, so one that has been made can seem unstable, most of all where that element is among its competing phases. In our tests, the formation energies of CoSb, Co₂P, Zr₂Co, HfCo₂, FeGe, FeSi and Cr₃Si lay about 0.1 to 0.2 eV per atom above measured ones, but those of Pt's alloys with Cr or Fe (CrPt₃, FePt, FePt₃ and Fe₃Pt) lay about as far below.", "A non-collinear magnetic order, of which none was calculated, may be lower.", "r²SCAN can give a metal moments that are too large, or that the real one lacks, and can choose the wrong order."], "caution": "Some of these results are doubtful; see the notes after them.", "values": {"formation_energy_eV_per_atom": -0.432, "energy_above_hull_meV_per_atom": 43, "cohesive_energy_eV_per_atom": 4.34, "band_gap_eV": 0.0, "states_at_fermi_level_per_eV_per_atom": 0.58, "unenhanced_sommerfeld_coefficient_mJ_per_K2_per_mol_of_atoms": 1.37, "density_g_per_cm3": 6.71, "volume_Å3_per_atom": 19.32, "magnetic_order": "antiferromagnetic", "kind_of_order_is_decided_in_this_method": false, "net_moment_μB_per_formula_unit": 0.0, "dimensions_of_bonding": 3, "is_polar": false, "nearest_neighbours_Å": {"Ni–Ge": 2.29, "Co–Ni": 2.46, "Ba–Ge": 3.39}, "neighbours": {"Ba": "7 Ge at 3.39 to 3.53 Å, 7 Ni at 3.41 to 3.80 Å, 1 Co at 3.88 Å and 3 Ba (1 at 3.89 and 2 at 4.07 Å) [1 more Ge at 4.03 Å]", "Co": "6 Ni (2 at 2.46 and 4 at 2.62 Å) and 6 Ge (4 at 2.62 and 2 at 2.67 Å)", "Ni1": "4 Ge (1 at 2.30, 1 at 2.37 and 2 at 2.41 Å), 1 Co at 2.46 Å, 4 Ni (2 at 2.82 and 2 at 2.99 Å) and 3 Ba (2 at 3.41 and 1 at 3.60 Å)", "Ni2": "4 Ge (2 at 2.29, 1 at 2.33 and 1 at 2.34 Å), 2 Co at 2.62 Å, 3 Ni (2 at 2.99 and 1 at 3.30 Å) and 4 Ba (1 at 3.64, 1 at 3.77 and 2 at 3.80 Å)", "Ge1": "3 Ni (2 at 2.29 and 1 at 2.37 Å), 1 Co at 2.67 Å and 5 Ba (1 at 3.45, 2 at 3.51 and 2 at 3.53 Å)", "Ge2": "5 Ni at 2.30 to 2.41 Å, 2 Co at 2.62 Å, 1 Ge at 3.30 Å and 2 Ba at 3.39 Å [1 more Ba at 4.03 Å]"}, "lowest_mixture_of_other_formulas": [{"formula": "BaNi2Ge2", "space_group": "Cmcm", "share_of_atoms": 0.909, "formation_energy_eV_per_atom": -0.522, "structure_is_by_analogy": true}, {"formula": "Co", "share_of_atoms": 0.091}], "energy_above_that_mixture_meV_per_atom": 43}, "structure": {"cell": {"a": 12.538, "b": 4.071, "c": 9.457, "beta": 118.28}, "sites": [["Ba", "4i", 0.3262, 0, 0.3572], ["Co", "2a", 0, 0, 0], ["Ni", "4i", 0.163, 0, 0.9255], ["Ni", "4i", 0.4644, 0, 0.8084], ["Ge", "4i", 0.033, 0, 0.3001], ["Ge", "4i", 0.3546, 0, 0.9499]], "relaxed_in": "r²SCAN", "before_relaxation": {"source": "a calculated one, made by putting other elements into a structure from the Materials Project or the Crystallography Open Database and relaxing it with the learned potential PET-OMat", "space_group": "C2/m", "cell": {"a": 12.506, "b": 4.055, "c": 9.614, "beta": 118.63}, "sites": [["Ba", "4i", 0.3205, 0, 0.3524], ["Co", "2a", 0, 0, 0], ["Ni", "4i", 0.1657, 0, 0.9261], ["Ni", "4i", 0.4622, 0, 0.7985], ["Ge", "4i", 0.03, 0, 0.3062], ["Ge", "4i", 0.3611, 0, 0.9509]]}}, "notes_on_the_results": {"notes": ["The formation energy is relative to bcc Ba, ferromagnetic fcc Co (lower in r²SCAN than its usual form), ferromagnetic fcc Ni and diamond Ge.", "The magnetic order is undecided, since the lowest states are too close to rank with confidence.", "In its magnetic order, a distortion shifts atoms by up to 0.01 Å, which is averaged out in the structure that is given."]}, "run_times": {"relaxation_and_ground_state": ["The learned potential PET-OMat, first guess at the structure, which DFT may not use (11 atoms): 11 s on 4 vCPUs (Intel Xeon).", "r²SCAN single point, 6 runs: from 9 s (11 atoms, 144 k-points, light settings) to 3.2 min (22 atoms, 96 k-points, spin-polarised, light settings) on 4 vCPUs, summing to 6.9 min.", "r²SCAN single point, 2 runs (spin-polarised): 4 s (22 atoms, 72 k-points, light settings) and 4 s (11 atoms, 432 k-points) on one H100 GPU.", "r²SCAN single point, 4 runs (spin-polarised): from 10 s (11 atoms, 192 k-points, light settings) to 82 s (22 atoms, 240 k-points) on 16 vCPUs (AMD EPYC), summing to 2.3 min.", "r²SCAN relaxation (11 atoms, 200 k-points, spin-polarised, 6 steps): 5.4 min on 4 vCPUs (Intel Xeon).", "r²SCAN relaxation (22 atoms, 96 k-points, spin-polarised, 5 steps): 39 s on 16 vCPUs (AMD EPYC).", "r²SCAN single point with band energies (22 atoms, 240 k-points, bands at 314 k-points, spin-polarised): 2.7 min on 16 vCPUs (AMD EPYC).", "Together these used 2.3 vCPU-hours and 7 s of an H100."]}}